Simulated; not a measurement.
{"formula": "V3GeN", "space_group": "Cmcm", "property": "phonon-limited electrical resistivity", "method": {"name": "An attempt at harmonic phonons and their coupling to the electrons by linear response in r²SCAN, without spin–orbit coupling", "program": "dft", "known_error": "In our tests, several metals that have been made had an imaginary phonon in PBEsol, and of the 48 that didn't, three had one in r²SCAN."}, "values": {"resistivity_300K_microohm_cm": null}, "structure": {"cell": {"a": 3.031, "b": 10.037, "c": 7.709}, "sites": [["V", "4c", 0, 0.0359, 0.25], ["V", "8f", 0, 0.3734, 0.0459], ["Ge", "4c", 0, 0.7421, 0.25], ["N", "4a", 0, 0, 0]], "relaxed_in": "r²SCAN", "starting_structure": "a calculated one from the Materials Project"}, "ground_state": {"method": "r²SCAN", "program": "dft", "energy_above_hull_meV_per_atom": 15, "magnetic_order": "none"}, "notes_on_the_results": {"notes": ["No value is given. In r²SCAN it has an imaginary harmonic phonon, of 8.4i meV at q = (0.33, 1, 0) in the reciprocal axes of the cell that is given. The crystal may distort, or be held by its atoms' own motion, or the functional may be wrong. In that phonon, V has 75% of the atoms' mean square displacement and Ge 19%. That displacement is 77% along b and 20% along a. Of the mean square motion between V and its nearest neighbours (N), 5% is along the bonds and the rest across them."]}, "run_times": {"this_property": ["r²SCAN single point, 2 runs (10 atoms): 6 s (96 k-points) and 18 s (800 k-points) on 4 vCPUs (Intel Xeon 6975P-C).", "r²SCAN relaxation (10 atoms, 320 k-points, 6 steps): 11 s on 16 vCPUs (AMD EPYC).", "r²SCAN DFPT electron–phonon coupling with its ground state, Boltzmann resistivity and Eliashberg equations, stopped early after an imaginary phonon (10 atoms, 324 k-points, 12-point q-mesh): 1.7 min on 60 vCPUs (AMD EPYC).", "Together these used 1.7 vCPU-hours."]}}